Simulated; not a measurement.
{"property": "capture of carriers at a defect's level", "host": "silicon", "formula": "Si", "space_group": "Fd-3m", "defect": "Au on a site of Si next to In on a site of Si", "symbol": "Au_Si–In_Si", "level": "(0/-1)", "series": ["Capture at the levels of Au_Si–In_Si in silicon", "Capture at the (0/-1) level of Au_Si in silicon, alone and with a neighbouring defect", "Capture at the (0/-1) level of In_Si in silicon, alone and with a neighbouring defect"], "method": "Every value is calculated by DFT, and not measured, in our plane-wave PAW DFT code. Each is under its method's name: the screened hybrid HSE06; DD-r²SCAN, which is r²SCAN with a share of 1/ε∞ = 0.089 of unscreened exact exchange; the middle-range hybrid HISS; or plain r²SCAN, whose gap is too narrow. The cell has 216 sites, on r²SCAN's lattice, with a shifted 2×2×2 k-mesh and smooth cutoffs centred on 330 eV (HSE06 and HISS) and 420 eV (DD-r²SCAN and r²SCAN). Each charge's start came from a search of many sites, shapes and spins in r²SCAN and HSE06, on an earlier build. HSE06 relaxed those starts. To find two states that a downhill path joins, one charge's structure is then given the other charge and relaxed. Each method relaxed both states at those spins, and followed each along the line through the minima, with closed shells kept unpolarised. Lower electronic states were searched for at both minima's structures, and not at the other points. The points take a looser SCF tolerance than the default, which moved a test's energy by under 0.2 meV. Where the carrier leaves its orbital on the defect, the difference of the two curves is extended as a straight line. Levels have Kumagai and Oba's correction (Phys. Rev. B 89, 195205), and count from that method's own band edges. Cross-sections follow Alkauskas, Yan and Van de Walle (Phys. Rev. B 90, 075202), on each method's anharmonic curves. All take HSE06's electron–phonon coupling with the bands within 26 meV of the edge, uncorrected for the cell's charge, and a point charge's Sommerfeld factor at HSE06's harmonic mean mass. That analysis is by our own code. There is no spin–orbit coupling, dispersion term, vibrational entropy or narrowing of the gap by vibrations.", "lab_check": {"result": "This kind missed most of the marks that were set before it was compared with measurements. Only its levels passed. The figures are HSE06's, mostly for Si, Ge and GaN, and no gate oxide or silicon nitride was checked.", "levels": "Passed in HSE06 and DD-r²SCAN, and missed in the other two. 55 of 57 were found, and missed by 0.13 eV on average (10% of the gap), and by up to 0.67. DD-r²SCAN's missed by 0.13, HISS's by 0.18 and r²SCAN's by 0.28. Differences within a host missed by 0.14 eV, which is 90% of their mean size, though those over 0.2 eV had the right sign in 93% of pairs. The only three in oxides (Ga₂O₃ and ZnO) were all about 0.4 eV too shallow (34 to 71% of their depth). HSE06's gaps of GaN and AlN are 8% too narrow, and the other hybrids' 5 to 16% too wide. Oxides' gaps may be further off.", "relaxation_energies": "Missed. 20 were too large by 0.17 eV on average (53% of the measured mean), as an offset and not a factor, and the other hybrids' were larger still. In GaN about 0.07 eV of that comes from how the measured ones are defined. Changes within a host were good to 28%, and those over 0.1 eV had the right sign in 96% of pairs. Ten phonon energies were 37% too low, largely as they leave out the ions beyond the cell.", "light": "Missed. All 16 energies were too low, by 0.45 eV on average (17%; DD-r²SCAN's missed by 12% and HISS's by 11%) and by up to 1.3 in ZnO, though changes over 0.2 eV within a host all had the right sign. Ten widths in GaN were within 11% on average, but their order was unreliable.", "cross_sections": "Missed badly. 30 of 44 got a value. The 16 that release under three times their relaxation energy were off by a median factor of 10, and by up to 10⁵. The other 14 were off by a median factor of about 6,000, and by up to 10¹⁰ or more, nearly all too low, as were all 7 at attractive centres.", "barriers": "Missed. The cross-sections' own had a value for only 11, which missed by 0.02 eV on average, or as much as their size. Of the 16 classical barriers on the curves, 8 were under 0.1 eV, and the rest were 0.12 to 2.3 eV. So a high barrier or a small cross-section here doesn't show that the real capture is slow."}, "known_error": "A random sample, of 69 levels of 25 defects, was repeated in HSE06 in a cell about twice as large, at one k-point. In gaps over 2 eV the levels moved by 0.3% of the gap on average, the relaxation energies by 1.5% of their mean and the barriers by 5% of theirs. In narrower gaps those were 1.3%, 7% and 27%, the last mostly in a few cases. Cross-sections typically moved under twofold, but at worst by over 10⁵ (in Ge). By the later, fuller set of those repeats, about one in nine distances between the minima, and one in seven Huang–Rhys factors, moved by 10% or more. Searching 26 crossings in all coordinates changed their barriers by about 20% of their mean, and lowered 5 by over 0.1 eV. In a small cell, VASP's HSE06 repeated 172 sums of the two relaxation energies to 0.3% of their mean in the wider gaps, and to 0.5% in the narrower. In one more it ended in another electronic state, and was 55% higher. A barrier that rests on an extended curve is rough. Searching 61 defects again, with three times the random moves, found a lower state at 7 of their 183 stable charges (4%).", "definitions": "Q is the mass-weighted distance along the straight line from the higher charge's minimum (x = 0) to the lower's (x = 1). A charge's relaxation energy is its energy at the other's structure above its own minimum. Its phonon energy is from the cell's curvature along Q about that minimum, and its Huang–Rhys factor counts the phonons in its relaxation. A barrier on the curves is the least classical energy at which the two states meet, with the carrier at its band's edge. Tunnelling or a crossing off the line can make a real activation energy far lower, and a repulsive centre's field adds to it. Marcus's is (released − λ)²/4λ, for the mean relaxation energy λ, where the two are within twofold. A capture is inverted if it releases more than the final charge's relaxation energy. Light's energies are vertical ones, between the level and that band's edge. They're given where they lie in the gap and both charges keep the carrier on the defect, and don't show that it glows. A width is at half height, for a Gaussian. It takes one vibration along the line for all those in the cell, and so is narrower than they would give wherever soft and stiff ones both take part. A cross-section is for direct capture by many phonons alone, into one final structure, and is the coefficient over √(3kT/m), with the density-of-states mass. It leaves out capture through excited or hydrogen-like states, other vibrations, Auger capture and light, so a real one can be far larger. The carrier is taken to be in its band, though many oxides trap holes by themselves. A host's atom between the sites, with an empty site beside it, has sometimes just swung aside by about 1 Å, with its bonds whole. A small v is a vacancy.", "notes_with_values_in_HSE06_unless_they_name_another_method": ["Some of these results are doubtful; see the notes after them."], "band_gap_eV": {"HSE06": 1.14, "DD-r²SCAN": 1.15, "HISS": 1.42, "r²SCAN": 0.77}, "level_above_valence_band_eV": {"HSE06": 0.64, "DD-r²SCAN": 0.65, "HISS": 0.8, "r²SCAN": 0.48}, "distance_between_the_minima_u½Å": {"HSE06": 2.41, "DD-r²SCAN": 2.31, "HISS": 2.4, "r²SCAN": 2.21}, "longest_move_of_an_atom_Å": {"HSE06": 0.13, "DD-r²SCAN": 0.12, "HISS": 0.13, "r²SCAN": 0.12}, "states": [{"charge": 0, "net_spin_μB": 2, "structure_in_HSE06": "One Au lies 0.37 Å from a 4-fold site of Si, with 3 Si at 2.41 Å and 1 In at 2.76 Å. One In lies on a 4-fold site of Si, with 3 Si at 2.53 Å and 1 Au at 2.76 Å. Those two atoms are 2.76 Å apart.", "relaxation_energy_eV": {"HSE06": 0.13, "DD-r²SCAN": 0.13, "HISS": 0.16, "r²SCAN": 0.11}, "phonon_energy_meV": {"HSE06": 14, "DD-r²SCAN": 14, "HISS": 15, "r²SCAN": 14}, "Huang_Rhys_factor": {"HSE06": 9.4, "DD-r²SCAN": 8.8, "HISS": 10.0, "r²SCAN": 7.7}}, {"charge": -1, "net_spin_μB": 1, "structure_in_HSE06": "One Au lies 0.43 Å from a 4-fold site of Si, with 3 Si at 2.36 to 2.41 Å and 1 In at 2.75 Å. One In lies on a 4-fold site of Si, with 3 Si at 2.53 Å and 1 Au at 2.75 Å. Those two atoms are 2.75 Å apart.", "relaxation_energy_eV": {"HSE06": 0.14, "DD-r²SCAN": 0.13, "HISS": 0.16, "r²SCAN": 0.08}, "phonon_energy_meV": {"HSE06": 14, "DD-r²SCAN": 14, "HISS": 15, "r²SCAN": 14}, "Huang_Rhys_factor": {"HSE06": 9.6, "DD-r²SCAN": 9.0, "HISS": 10.0, "r²SCAN": 6.1}}], "electron_capture": {"reaction": "Au_Si–In_Si(0) + e⁻ → Au_Si–In_Si(-1)", "centre": "neutral", "energy_released_eV": {"HSE06": 0.5, "DD-r²SCAN": 0.5, "HISS": 0.62, "r²SCAN": 0.29}, "barrier_rests_on_an_extended_curve_in": "HSE06, DD-r²SCAN, HISS and r²SCAN", "barrier_on_the_curves_eV": {"HSE06": 0.26, "DD-r²SCAN": 0.28, "HISS": 0.37}, "Marcus's_barrier_eV": {"HSE06": 0.24, "DD-r²SCAN": 0.27, "HISS": 0.34, "r²SCAN": 0.1}, "emitted_light_eV": {"HSE06": 0.36, "DD-r²SCAN": 0.37, "HISS": 0.46, "r²SCAN": 0.21}, "its_width_at_0_K_eV": {"HSE06": 0.1, "DD-r²SCAN": 0.1, "HISS": 0.11, "r²SCAN": 0.05}, "absorbed_light_that_frees_the_carrier_eV": {"HSE06": 0.63, "DD-r²SCAN": 0.63, "HISS": 0.78, "r²SCAN": 0.4}, "doubts_on_the_cross_section": "In HSE06 the capture releases over three times its relaxation energy, where one vibration gives far too little, and other routes usually take over.", "direct_multiphonon_cross_section_at_300_K_cm²": {"HSE06": 7.2e-20, "DD-r²SCAN": 3.5e-20, "HISS": 2.6e-21}, "its_range_among_the_hybrids_in_decades": 1.4, "in_HSE06": {"coupling_eV_per_u½Å": 0.0014, "coupling_taken_at": "Au_Si–In_Si(-1)", "Sommerfeld_factor_at_300_K": 1.0, "coefficient_at_300_K_cm³_per_s": 1.5e-12, "cross_section_cm²": {"150 K": 6e-22, "450 K": 6.8e-19}, "its_activation_energy_near_300_K_eV": 0.16}}, "hole_capture": {"reaction": "Au_Si–In_Si(-1) + h⁺ → Au_Si–In_Si(0)", "centre": "attractive", "energy_released_eV": {"HSE06": 0.64, "DD-r²SCAN": 0.65, "HISS": 0.8, "r²SCAN": 0.48}, "barrier_rests_on_an_extended_curve_in": "HSE06, DD-r²SCAN, HISS and r²SCAN", "barrier_on_the_curves_eV": {"HSE06": "0.5 to 0.9, by where the extension begins", "DD-r²SCAN": "0.6 to 1.0, by where the extension begins", "HISS": "1.0 to 1.9, by where the extension begins", "r²SCAN": "0.4 to 0.6, by where the extension begins"}, "Marcus's_barrier_eV": {"HSE06": 0.48, "DD-r²SCAN": 0.53, "HISS": 0.66, "r²SCAN": 0.39}, "emitted_light_eV": {"HSE06": 0.51, "DD-r²SCAN": 0.52, "HISS": 0.64, "r²SCAN": 0.38}, "its_width_at_0_K_eV": {"HSE06": 0.1, "DD-r²SCAN": 0.1, "HISS": 0.11, "r²SCAN": 0.09}, "absorbed_light_that_frees_the_carrier_eV": {"HSE06": 0.78, "DD-r²SCAN": 0.78, "HISS": 0.96, "r²SCAN": 0.57}, "no_cross_section": "The curves give none."}, "agreement_between_methods": {"the_level_lies": {"in the gap's upper half": "HSE06, DD-r²SCAN, HISS and r²SCAN"}, "the_electron's_capture_is": {"inverted": "HSE06, DD-r²SCAN, HISS and r²SCAN"}, "the_hole's_capture_is": {"inverted": "HSE06, DD-r²SCAN, HISS and r²SCAN"}, "range_of_λ_among_the_hybrids_as_percent_of_its_mean": 21}, "atoms_in_HSE06": {"orbital_that_takes_the_carrier": "By Löwdin's projections at x = 0.5 and one k-point, which can make like atoms differ, it has 26% on Si3 (mostly p), 20% on Si2 (mostly p) and 8% on Au1 (mostly d), and 11% on the half of the atoms that is furthest from the defect.", "bonds_and_near_distances_that_change_most_Å_from_0_to_-1": ["Si2–Au1 2.406 → 2.357", "Si3–Au1 2.406 → 2.357", "Si3–Si8 2.339 → 2.306", "Si2–Si7 2.339 → 2.306", "Si7–Si9 2.352 → 2.326", "Si10–Si8 2.352 → 2.326"], "columns": "atom | place at x = 0, in Å from the defect's middle | move to x = 1, in Å | moments at x = 0 and 1, in μB", "nearest_atoms": ["Au1 | 0.80 0.80 0.80 | 0.12 -0.03 -0.03 | 0.36 0.20", "In1 | -0.80 -0.80 -0.80 | 0.02 0.03 0.03 | 0.03 0.01", "Si1 | -0.90 2.00 2.00 | 0.07 -0.06 -0.06 | 0.21 0.20", "Si2 | 2.00 2.00 -0.90 | -0.08 0.05 -0.03 | 0.21 0.06", "Si3 | 2.00 -0.90 2.00 | -0.08 -0.03 0.05 | 0.21 0.06", "Si4 | -2.21 -2.21 0.75 | 0.01 0.01 0.00 | 0.03 0.01", "Si5 | 0.75 -2.21 -2.21 | -0.01 0.01 0.01 | 0.03 0.03", "Si6 | -2.21 0.74 -2.21 | 0.01 0.00 0.01 | 0.03 0.01", "Si7 | 0.57 3.34 -2.18 | 0.00 0.06 -0.05 | 0.04 0.00", "Si8 | 0.57 -2.18 3.34 | 0.00 -0.05 0.06 | 0.04 0.00", "Si9 | 1.95 4.69 -3.52 | 0.00 0.04 -0.03 | 0.03 0.00", "Si10 | 1.95 -3.52 4.69 | 0.00 -0.03 0.04 | 0.03 0.00"]}, "curves_in_HSE06": {"columns": "x | Q in u½Å | the cell's energy in eV above its own minimum, of Au_Si–In_Si(0) | of Au_Si–In_Si(-1). Brackets mark a point that the curve leaves out, as one charge's electrons are changing their state there or before it, and a dash one that wasn't obtained.", "points": ["-4.34 | -10.45 | 2.571 | –", "-3.13 | -7.54 | 1.385 | –", "-2.04 | -4.92 | 0.599 | –", "-1.01 | -2.43 | 0.145 | (0.234)", "0.00 | 0.00 | 0.000 | 0.135", "0.25 | 0.60 | 0.009 | 0.076", "0.50 | 1.21 | 0.034 | 0.034", "0.75 | 1.81 | 0.076 | 0.008", "1.00 | 2.41 | 0.134 | 0.000", "2.01 | 4.84 | 0.508 | 0.142", "3.07 | 7.41 | (1.116) | 0.603", "4.15 | 10.00 | (1.970) | 1.402", "5.27 | 12.72 | – | 2.596"]}, "host_crystal": {"primitive_cell_Å": ["0.0000 2.7221 -2.7221", "-2.7221 -2.7221 0.0000", "0.0000 2.7221 2.7221"], "supercell_matrix": [[-3, -6, -3], [-3, 0, 3], [-3, 0, -3]], "nearest_image_Å": 16.3, "means_over_directions_in_HSE06": {"optical_permittivity": 11.22, "static_permittivity": 11.2}, "masses_of_one_band_and_valley_in_HSE06": {"electron": {"density_of_states": 0.32, "harmonic_mean": 0.26}, "hole": {"density_of_states": 0.57, "harmonic_mean": 0.22}}}, "notes_on_the_results": {"notes_with_values_in_HSE06_unless_they_name_another_method": ["Au_Si–In_Si(0) has parallel spins that are shared among several atoms, which a hybrid's single determinant may favour too much.", "In the search for starts Au_Si–In_Si(0) had another spin within 0.1 eV, so its spin is undecided.", "At the other charge's structure Au_Si–In_Si(0) has a lower electronic state than the one whose values are given: by 0.05 eV in r²SCAN (net spin 0 μB)."]}, "run_times": ["HSE06 relaxation and search for lower electronic states in our DFT code, 3 runs (216 atoms): 35 to 63 s each on one H100.", "HSE06 in our DFT code: both charges' relaxations, the points of both curves, and the searches for lower electronic states (216 atoms): 367 s on one H100.", "HSE06 relaxation of the perfect supercell, and band edges in the primitive cell, in our DFT code (216 atoms): 14 s on one H100.", "HSE06 electron–phonon couplings with the band edges in our DFT code (216 atoms): 329 s on one H100.", "DD-r²SCAN in our DFT code: both charges' relaxations, the points of both curves, and the searches for lower electronic states (216 atoms): 673 s on one H100.", "DD-r²SCAN relaxation of the perfect supercell, and band edges in the primitive cell, in our DFT code (216 atoms): 18 s on one H100.", "HISS in our DFT code: both charges' relaxations, the points of both curves, and the searches for lower electronic states (216 atoms): 395 s on one H100.", "HISS relaxation of the perfect supercell, and band edges in the primitive cell, in our DFT code (216 atoms): 37 s on one H200.", "r²SCAN in our DFT code: both charges' relaxations, the points of both curves, and the searches for lower electronic states (216 atoms): 5,104 s on 32 vCPUs (Intel Xeon).", "r²SCAN relaxation of the perfect supercell, and band edges in the primitive cell, in our DFT code (216 atoms): 38 s on 32 vCPUs (AMD EPYC)."]}